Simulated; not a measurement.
{"formula": "Zr5Si3Sb", "space_group": "P6_3/mcm", "property": "relaxed structure and formation energy", "method": {"name": "r²SCAN", "program": "dft", "known_error": "On alloys and other crystals with few anions or none in our tests, it missed measured formation enthalpies by 0.05 eV per atom and volumes by 1.5% on average. Its competing phases and elements may have used any of our builds. Put on one zero, their energies agreed within 0.13 meV per atom in nine of ten, but about one magnetic run in fifty ended in another state."}, "notes": ["The values with spin–orbit coupling rest on a further run, with no atom moved. All the others leave it out.", "The hull is built from a list of measured and predicted phases of these elements, in the same method. Most of those were relaxed by a learned potential and then loosely by DFT, which in a few left the potential's cell as it was.", "In our tests the cohesive energies of 22 transition metals missed by 0.4 eV per atom on average, and a compound carries its elements' errors in proportion.", "The states at the Fermi level are averaged over about 0.1 eV.", "A label such as Zr1 counts that element's sites, in the structure's order.", "The formation energy is relative to ω-Zr (lower in r²SCAN than its usual form), diamond Si and rhombohedral Sb.", "Our list of phases has no other structure of this formula, so none was compared."], "caution": "Some of these results are doubtful; see the notes after them.", "values": {"formation_energy_eV_per_atom": -0.725, "energy_above_hull_meV_per_atom": 214, "cohesive_energy_eV_per_atom": 5.73, "band_gap_eV": 0.0, "states_at_fermi_level_per_eV_per_atom": 0.34, "unenhanced_sommerfeld_coefficient_mJ_per_K2_per_mol_of_atoms": 0.8, "density_g_per_cm3": 6.25, "volume_Å3_per_atom": 19.55, "magnetic_order": "none", "formation_energy_with_spin_orbit_eV_per_atom": -0.726, "band_gap_with_spin_orbit_eV": 0.0, "states_at_fermi_level_with_spin_orbit_per_eV_per_atom": 0.34, "dimensions_of_bonding": 3, "is_polar": false, "nearest_neighbours_Å": {"Zr–Si": 2.7, "Zr–Sb": 2.82, "Zr–Zr": 2.89}, "neighbours": {"Zr1": "8 Zr (2 at 2.89 and 6 at 3.33 Å) and 6 Si at 2.97 Å", "Zr2": "5 Si (1 at 2.70, 2 at 2.93 and 2 at 3.01 Å), 2 Sb at 2.82 Å and 4 Zr at 3.33 Å", "Si": "9 Zr at 2.70 to 3.01 Å", "Sb": "6 Zr at 2.82 Å and 2 Sb at 2.89 Å"}, "shortest_distances_of_other_pairs_Å": {"Si–Si": 3.44, "Si–Sb": 3.57}, "lowest_mixture_of_other_formulas": [{"formula": "Zr5Si2Sb2", "space_group": "Cmce", "share_of_atoms": 0.5, "formation_energy_eV_per_atom": -0.928, "structure_is_from": "Alexandria"}, {"formula": "Zr3Si2", "space_group": "P4/mbm", "share_of_atoms": 0.278, "formation_energy_eV_per_atom": -0.928, "structure_is_from": "the Materials Project"}, {"formula": "ZrSi", "space_group": "Cmcm", "share_of_atoms": 0.222, "formation_energy_eV_per_atom": -0.98, "structure_is_from": "the Materials Project"}], "energy_above_that_mixture_meV_per_atom": 214}, "structure": {"cell": {"a": 8.38, "c": 5.785}, "sites": [["Zr", "4d", "1/3", "2/3", 0], ["Zr", "6g", 0.2892, 0, 0.25], ["Si", "6g", 0.611, 0, 0.25], ["Sb", "2b", 0, 0, 0]], "relaxed_in": "r²SCAN", "before_relaxation": {"source": "a guess, made by putting other elements into a known structure and scaling its cell", "space_group": "P6_3/mcm", "cell": {"a": 8.215, "c": 5.823}, "sites": [["Zr", "4d", "1/3", "2/3", 0], ["Zr", "6g", 0.2336, 0, 0.25], ["Si", "6g", 0.5946, 0, 0.25], ["Sb", "2b", 0, 0, 0]]}}, "notes_on_the_results": {"notes": ["DFT reaches this structure both by itself and after a learned potential has taken the relaxation's first steps. No distortion of lower symmetry was looked for, except any that an order of spins or orbitals brings, so the crystal may be unstable against one.", "The crystal's relaxation moved far from the starting structure.", "No lower state came from starting with parallel or opposed spins."]}, "run_times": {"relaxation_and_ground_state": ["The learned potential PET-MAD, first guess at the structure, which DFT may not use (18 atoms): 11 s on 4 vCPUs (AMD EPYC).", "r²SCAN single point, 5 runs (18 atoms): from 13 s (36 k-points, spin-polarised) to 26 s (324 k-points) on 4 vCPUs (AMD EPYC), summing to 84 s.", "r²SCAN single point, 8 runs (spin-polarised, light settings): from 6 s (18 atoms, 150 k-points) to 36 s (36 atoms, 108 k-points) on 16 vCPUs (AMD EPYC), summing to 2.1 min.", "r²SCAN relaxation, 2 runs (18 atoms): 12 s (175 k-points, 5 steps) and 14 s (80 k-points, 7 steps) on 16 vCPUs (AMD EPYC).", "r²SCAN single point with band energies (18 atoms, 175 k-points, bands at 78 k-points): 13 s on 16 vCPUs (AMD EPYC).", "r²SCAN single point with density of states (18 atoms, 80 k-points, 640-point k-mesh for the density of states): 13 s on 16 vCPUs (AMD EPYC).", "r²SCAN+SOC single point with density of states (18 atoms, 80 k-points, 640-point k-mesh for the density of states): 36 s on 16 vCPUs (AMD EPYC).", "Together these used 63 vCPU-minutes."]}}